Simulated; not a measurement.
{"formula": "LaScIn2", "space_group": "P4/mmm", "property": "orbital make-up of the electronic states", "method": {"name": "r²SCAN, with Löwdin's projections of the states", "program": "our DFT code", "known_error": "In our tests on 61 crystals, our DFT code and VASP agreed within 0.05 eV on a centre and 1 point on a share nine times in ten, but another choice of orbitals often changes a share by 10 to 60% of itself, and typically moves a centre by 0.1 eV, or by 0.3 for an early metal's d and 0.7 for a metal's p."}, "notes": ["Our DFT code projects the states on free atoms' orbitals, made orthogonal by Löwdin's method, and our own script averages over energy, so counts and shares are approximate.", "A shell's centre is the mean energy of the middle 80% of its filled states, over all its element's atoms, and its marks are the means around their 10% and 90% points. Its count includes its share of the bonds, so a formally empty shell has one too.", "Energies are from the Fermi level, and states are counted down to −12 eV, or −17 for La 5d, Sc 3d, In 5s and In 5p. A shell may have gaps between its marks, so its centre is a mean and needn't be a level. Weight in a distant band can pull a mark far out, and the centre too.", "Densities of states are of both spins, and are converged to about 5%, except beside narrow peaks and in dips. Those at the Fermi level are averaged over about 0.1 eV, so beside a steep edge they take in its tail.", "The rest of the states lies in shells that aren't named, such as most elements' outer s, or in no orbital, as between the atoms. Most metals' empty p shells aren't projected on, so their neighbours' counts and shares take in part of that weight.", "The d shells of La and Sc are wide enough to take in part of the neighbours' states, so their weight in the filled states and at the Fermi level can be too high.", "The f shell of La is empty in the free atom, so its count is mixed in from other states, and its weight in the filled states and at the Fermi level depends much on the projection.", "These states are calculated without spin–orbit coupling, which would split In 5p."], "caution": "The crystal's structure or ground state is in some doubt; see the notes after the results.", "values": {"filled_shells": {"La 5d": {"electrons_per_atom": 2.3, "centre_eV": -1.75, "lower_mark_eV": -5.3, "upper_mark_eV": -0.2}, "La 4f": {"electrons_per_atom": 0.1, "centre_eV": -1.0, "lower_mark_eV": -3.2, "upper_mark_eV": -0.1}, "Sc 3d": {"electrons_per_atom": 1.8, "centre_eV": -1.62, "lower_mark_eV": -5.1, "upper_mark_eV": -0.2}, "In 5s": {"electrons_per_atom": 1.2, "centre_eV": -5.67, "lower_mark_eV": -7.3, "upper_mark_eV": -3.0}, "In 5p": {"electrons_per_atom": 2.2, "centre_eV": -2.11, "lower_mark_eV": -5.4, "upper_mark_eV": -0.6}}, "states_at_the_fermi_level_per_eV_per_atom": 0.59, "mean_states_per_eV_per_atom_in_ranges_from_the_fermi_level": {"−1.5 to 0 eV": 0.64, "−0.3 to 0 eV": 0.67, "0 to 0.3 eV": 0.51, "0 to 1.5 eV": 1.1}, "shares_at_the_fermi_level_percent": {"La 5d": 31, "Sc 3d": 29, "In 5p": 24, "La 4f": 6, "In 5s": 5, "the rest": 4}, "states_at_the_fermi_level_per_eV_per_atom_of_its_element": {"La 5d": 0.74, "La 4f": 0.14, "Sc 3d": 0.69, "In 5s": 0.059, "In 5p": 0.28}}, "structure": {"cell": {"a": 3.716, "c": 7.657}, "sites": [["La", "1a", 0, 0, 0], ["Sc", "1b", 0, 0, 0.5], ["In", "2h", 0.5, 0.5, 0.2873]], "relaxed_in": "r²SCAN", "starting_structure": "a calculated one from the Alexandria database"}, "ground_state": {"method": "r²SCAN", "program": "our DFT code", "energy_above_hull_meV_per_atom": 29, "magnetic_order": "ferromagnetic", "kind_of_order_is_decided_in_this_method": false}, "notes_on_the_results": {"notes": ["Within 1.5 eV of the Fermi level the density of states, per eV and atom and averaged over about 0.1 eV, is highest (1.96) at +0.70 eV. It stays above half of that from +0.43 to +1.08 eV. Within 1.5 eV of the Fermi level it is lowest (0.48) at +0.20 eV.", "The remaining notes are on the crystal's structure and ground state.", "The magnetic order is undecided, since the lowest states are too close to rank with confidence. DFT often gives a metal weak moments that the real one lacks, so this one's may not be real."]}, "run_times": {"this_property": ["Our DFT code, r²SCAN single point with density of states, 2 runs (4 atoms, 500 k-points, 2,916-point k-mesh for the density of states, spin-polarised): 20 to 26 s each on 16 vCPUs (AMD EPYC)."]}}